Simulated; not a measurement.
{"formula": "CaCoIrP2", "space_group": "I-4m2", "property": "Mössbauer parameters", "of": {"nucleus": "193Ir"}, "method": {"name": "r²SCAN", "program": "dft", "known_error": "These runs use the DFT code's usual PAW data, as the ground state did."}, "notes": ["The hyperfine field rests on the calculated magnetic order, leaves out its orbital and dipolar parts, which can be as large, and isn't given as a value. It has hardly been tested at this nucleus, and may be several times off.", "Spin–orbit coupling is left out, which can move the gradients at and beside Ir. In our tests it moved some heavy elements' by next to nothing, and Bi's in Bi₂Se₃ by over half.", "The gradients are those of the magnetic state, whose order, uneven filling of the orbitals or slight distortion can give a site a gradient or an asymmetry that the structure's symmetry forbids.", "The remaining notes are on the crystal's structure and ground state.", "r²SCAN puts the magnetic metals Cr, Fe and Co too low in energy beside many of their compounds, so one that has been made can seem unstable, most of all where that element is among its competing phases.", "r²SCAN can give a metal moments that are too large, or that the real one lacks, and can choose the wrong order."], "structure": {"cell": {"a": 3.967, "c": 9.635}, "sites": [["Ca", "2a", 0, 0, 0], ["Co", "2c", 0, 0.5, 0.25], ["Ir", "2d", 0, 0.5, 0.75], ["P", "4e", 0, 0, 0.3746]], "relaxed_in": "r²SCAN", "starting_structure": "a calculated one from the Alexandria database"}, "values": {"sites": {"Ir": {"isomer_shift_mm_per_s": -0.18, "quadrupole_splitting_mm_per_s": 0.1, "Vzz_1e21_V_per_m2": 0.61, "asymmetry": 0.35, "Vzz_axis": "at right angles to c", "contact_hyperfine_field_T": null}}}, "ground_state": {"method": "r²SCAN", "program": "dft", "energy_above_hull_meV_per_atom": 80, "magnetic_order": "antiferromagnetic"}, "notes_on_the_results": {"notes": ["The parameters are for atoms at rest. Velocities are for the γ ray of 73 keV. The splitting has the sign of eQVzz, for the ground level's tabulated quadrupole moment Q of +751 mb (Stone, IAEA, INDC(NDS)-0833, 2021).", "At Ir, a coarser mesh of k-points changes the quadrupole splitting by 0.01 mm/s.", "At Ir the calculation gives a contact hyperfine field of size 0.9 T.", "By Löwdin's projections in the DFT code, Ir's d orbitals hold 8.16 electrons, and dxy + dx²−y² − (dxz + dyz)/2 − dz² is +0.06, with z along the axis of Vzz. These counts move charge from anions to cations, so they compare only between sites with like neighbours, and to about 0.03 electron. A positive imbalance makes Vzz more positive, but uneven p orbitals, which aren't counted, often outweigh it.", "The isomer shift is against Ir metal, from the density at the nucleus by a straight line that is fitted to the measured shifts of 7 sites. So few sites make the known error itself unsure, and five of them are complex ions, which we calculated in salts of our own choice."]}, "run_times": {"this_property": ["r²SCAN single point with electric field gradients (10 atoms, 2,640 k-points, spin-polarised): 1.9 min on 16 vCPUs (Intel Xeon).", "r²SCAN single point with electric field gradients on a coarser k-mesh as a check (10 atoms, 1,400 k-points, spin-polarised): 75 s on 16 vCPUs (Intel Xeon).", "r²SCAN single point (10 atoms, 600 k-points, spin-polarised): 46 s on 16 vCPUs (AMD EPYC).", "Together these used 62 vCPU-minutes."]}}